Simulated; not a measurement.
{"formula": "GeS", "space_group": "Pnma", "property": "point defect", "of": {"defect": "interstitial S"}, "method": {"name": "HSE06 supercell at one k-point, with the atoms held where r²SCAN+rVV10 left them after a search in PBEsol, and corrected for its size", "program": "VASP 6.6.1, with our DFT code for the band gap and the permittivities, and pydefect 0.10.1 for the correction", "known_error": "This sort of defect wasn't checked systematically, but donors' levels deeper than 0.1 eV were 0.3 eV from measured ones on average, and anion vacancies' 0.5 eV."}, "notes": ["Charges from 0 to −2 were calculated, in a supercell of 48 atoms whose images lie 9.6 Å apart. There, at one mean-value k-point, away from Γ, VASP relaxed eleven defect structures with PBEsol, and then, with r²SCAN+rVV10, the best at each charge that the defect held. A relaxation stops, often at its first step in the second functional, once it is predicted to gain under 4 meV more in the first or 8 meV in the second, and that gain is counted. One that runs out of steps may have up to 50 meV left. The size correction (after Kumagai and Oba) uses a static permittivity of 16 to 20 by axis.", "Only the nearest neighbours are listed, so longer bonds may be left out.", "The remaining notes are on the crystal's structure and ground state.", "The gap in r²SCAN+rVV10 is typically 20 to 30% too narrow, by our tests."], "structure": {"cell": {"a": 10.573, "b": 3.605, "c": 4.424}, "sites": [["Ge", "4c", 0.1244, 0.25, 0.1302], ["S", "4c", 0.3476, 0.25, 0.9902]], "relaxed_in": "r²SCAN+rVV10", "starting_structure": "a measured one from the Crystallography Open Database"}, "values": {"host_band_gap_eV": 1.69, "stable_charges": null, "transition_levels": null}, "ground_state": {"method": "r²SCAN+rVV10", "program": "our DFT code", "energy_above_hull_meV_per_atom": 20, "magnetic_order": "none"}, "notes_on_the_results": {"notes": ["VASP then ran HSE06 on two of the defect's structures and on the perfect cell, with the atoms held. Those are the states that were stable in r²SCAN or might become so, and the hybrid hasn't tested any other charge. The valence-band top is the perfect cell's highest level, moved by r²SCAN's step from its k-point to the true top, and the gap of 1.7 eV is HSE06's by our DFT code.", "The study in r²SCAN has these doubts. A separate search, for the crystal's doping limits, found this defect lower, with a formation energy at the valence-band top of 3.35 eV at a charge of −1. So which charges are stable isn't settled, nor is any level or energy that this undercuts. Whether a charge more positive than −1 is stable isn't known, since that turns on an energy that this method can't give. The hybrid ran only on its structures, so a level beside a charge of 0, −1 and −2 isn't settled here either.", "The defect seems to be neutral at every Fermi level, with no level found in the gap. No positive state was found to be stable in the gap. No negative state was found to be stable in the gap (though the crossing (0/−2) lies only 0.03 eV inside the conduction band).", "Counting from the valence-band top, the study from r²SCAN+rVV10's energies, in the same gap, has (0/−2) unsettled at 1.66 eV. Not all of that study's levels are settled.", "At a charge of 0, it has 1 S at 2.02 Å, and one S atom has moved 0.8 Å away from it.", "At a charge of −2 at least one starting structure didn't settle, or rearranged the whole cell, and is left out. No run was made at a positive charge, since the search stops where PBEsol shows no level of the defect's own for more holes, so such a state isn't ruled out. Not every starting structure settled in the search for a distortion that traps a hole at a charge of −2, so a lower state at a charge of −1 may have been missed."]}, "run_times": {"this_property": ["Our DFT code, r²SCAN single point, 2 runs (8 atoms): 4 s (60 k-points) and 7 s (240 k-points) on 4 vCPUs (AMD EPYC).", "Our DFT code, r²SCAN single point with band energies, 3 runs (8 atoms): from 4 s (60 k-points, bands at 14 k-points) to 10 s (60 k-points, bands at 100 k-points) on 4 vCPUs (AMD EPYC), summing to 21 s.", "Our DFT code, HSE06 single point with band energies (8 atoms, 96 k-points, bands at 3 k-points): 56 s on 16 vCPUs (AMD EPYC).", "Our DFT code, r²SCAN DFPT Γ-point phonons, permittivity and Born charges with their ground state (8 atoms, 120 k-points, 576-point k-mesh for the density and further k-points of its own for the field's response): 55 s on 16 vCPUs (AMD EPYC).", "pydefect, finite-size charge corrections, 12 runs: 2 to 3 s each on 4 vCPUs, summing to 27 s.", "Its runs, timed or not, include those on the perfect crystal, and the semilocal search for the defect's structures."]}}